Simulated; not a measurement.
{"reaction": "AlH2Me → AlH2 + Me", "what": "Loss of Me from dihydrido(methyl)aluminium as a radical, in the gas", "ligands": {"Me": "methyl"}, "about": "Each species is calculated as one uncharged molecule in vacuum, in its lowest form found, whatever its form in a real solid, liquid or vapour. Molecules are chosen to fill series, and some have never been made.", "series": ["Loss of Me from MH2Me as a radical, in the gas", "Loss of X from AlH2X as a radical, in the gas", "Loss of Me from AlMeZ2 as a radical, in the gas", "Loss of Me from AlMeₙH₃₋ₙ as a radical, in the gas"], "method": {"program": "The DFT code, in Gaussian basis sets, with all electrons and scalar relativity (X2C).", "structures": "Shapes, conformers and spins were searched with the learned potential OrbMol-v2. The lowest few of each spin were then relaxed in PBE0-D3(BJ), which also gave the harmonic vibrations. That used x2c-TZVPPall on C and H, and the energies' basis on other atoms.", "energies": "Single points on those structures, each with a search for lower electronic states, in x2c-TZVPPall (quadruple zeta from K on) with added diffuse functions, and with no counterpoise correction. Open shells are unrestricted, and so is a singlet where that lowers it. Each species has the spin that is lowest in ωB97M-V, which is the main method. ωB97M(2) is a double hybrid.", "CCSD(T)": "On restricted Hartree–Fock orbitals, in x2c-TZVPPall, plus MP2's change on going to x2c-QZVPPall with added diffuse functions. Hf to Hg instead have cc-pwCVTZ-PP and cc-pwCVQZ-PP, with core potentials. The valence is correlated, with any shells just under it, and the rest is frozen. It isn't extrapolated to a complete basis.", "thermal_terms": "An ideal gas at 1 bar, of rigid rotors with PBE0-D3(BJ)'s unscaled harmonic vibrations. The entropy of modes under about 100 cm⁻¹ is damped by Grimme's formula. Only one conformer counts, so entropies and free energies of floppy molecules are rough. All the methods share these terms, and the spin–orbit shift.", "charges_and_bond_orders": "Intrinsic charges and spin populations come from the DFT code's own form of intrinsic atomic orbitals, and bond orders are Wiberg–Mayer indices in similar orbitals.", "spin_orbit_coupling": "Only degenerate radicals' first-order lowering is counted, from their PBE0 orbitals, or for a free atom from the DFT code's built-in PBE atom."}, "check_against_measurements": "This reaction counts as unchecked, as the check had too few cases like it. On 36 measured main-group bond enthalpies (nearly all to H, halogens or alkyls, and none of them to Ga or In), ωB97M-V is off by a mean of 10 kJ/mol (3.1%), and passes the marks that were set beforehand.", "check_of_the_search": "Of 139 random reactions that were searched again, with 2.5 times the effort and other random starts, 0 of 263 species and 2 of 32 saddles came out over 4 kJ/mol lower. The largest fall in a barrier was 41 kJ/mol (13%). The reaction enthalpies moved by a mean of 0.1 kJ/mol (0.04%). That leaves out 1 whose repeat hadn't ended.", "products_less_reactants": {"enthalpy_at_298_K_kJ_per_mol": {"ωB97M-V": 354.3, "PBE0-D3(BJ)": 331.4, "r²SCAN-D4": 318.8, "ωB97M(2)": 350.1, "CCSD(T)": 341.9}, "agreement": "The 5 values agree on its sign. They span 35 kJ/mol, or 10% of ωB97M-V's.", "its_parts_kJ_per_mol": {"ωB97M-V electronic energy": 369.1, "spin–orbit shift": 0.0, "PBE0-D3(BJ) zero-point energy": -20.6, "heating to 298 K": 5.7}, "PBE0-D3(BJ)_entropy_at_298_K_J_per_mol_K": 137, "ωB97M-V_Gibbs_energy_at_1_bar_kJ_per_mol": {"298 K": 313, "500 K": 285, "700 K": 256}, "D3(BJ)_dispersion's_part_of_PBE0's_value_kJ_per_mol": 3.4}, "the_broken_bond_in_PBE0-D3(BJ)": {"ligand": "Me", "distances_Å": {"Al–C": 1.949}, "bond_order": 0.86, "relaxed_force_constant_N_per_m": 232, "ligand's_intrinsic_charge_e": -0.38, "ligand's_Bader_charge_e": -0.75, "electronic_energy_to_part_the_unrelaxed_fragments_kJ_per_mol": 384, "their_relaxation_afterwards_kJ_per_mol": {"the rest": 0, "the ligand": -39}}, "ceilings_on_the_rate": {"method": "A rough ceiling, as no path was searched: the equilibrium constant, times the rate at which the two products would rejoin if every collision of hard spheres 5 Å across did so, and at most kT/h. A barrier to rejoining, a change of spin or the need to line up makes the real rate lower, perhaps by powers of ten. It's the forward rate alone, in the high-pressure limit, so a small molecule at a reactor's pressure can be far slower, and a surface far faster. The rates aren't checked against measurements, and an error of 10 kJ/mol changes one 8-fold at 300 °C. The methods share their entropies, whose error can be tenfold too, and isn't in the spread.", "200 °C": {"log10_of_the_rate_per_s": {"ωB97M-V": -21.8, "PBE0-D3(BJ)": -19.2, "r²SCAN-D4": -17.9, "ωB97M(2)": -21.3, "CCSD(T)": -20.4}, "spread_across_methods_in_powers_of_ten": 3.9, "in_ωB97M-V": {"set_by": "the products' parting", "ΔH_kJ_per_mol": 355, "log10_of_the_prefactor_of_exp(−ΔH/RT)_per_s": 17.4}}, "300 °C": {"log10_of_the_rate_per_s": {"ωB97M-V": -14.9, "PBE0-D3(BJ)": -12.9, "r²SCAN-D4": -11.7, "ωB97M(2)": -14.6, "CCSD(T)": -13.8}, "spread_across_methods_in_powers_of_ten": 3.2, "in_ωB97M-V": {"set_by": "the products' parting", "ΔH_kJ_per_mol": 354, "log10_of_the_prefactor_of_exp(−ΔH/RT)_per_s": 17.3}}, "400 °C": {"log10_of_the_rate_per_s": {"ωB97M-V": -10.1, "PBE0-D3(BJ)": -8.4, "r²SCAN-D4": -7.4, "ωB97M(2)": -9.8, "CCSD(T)": -9.2}, "spread_across_methods_in_powers_of_ten": 2.7, "in_ωB97M-V": {"set_by": "the products' parting", "ΔH_kJ_per_mol": 354, "log10_of_the_prefactor_of_exp(−ΔH/RT)_per_s": 17.3}}}, "species": [{"species": "AlH2Me", "name": "dihydrido(methyl)aluminium", "formula": "CH5Al", "spin": "singlet", "starts_relaxed": {"by the learned potential": 24, "by DFT, until clearly higher": 3}, "in_PBE0-D3(BJ)": {"bonds_to_the_centre": [{"ligand": "H", "count": 2, "distances_Å": {"Al–H": 1.589}, "bond_order": 0.91, "relaxed_force_constant_N_per_m": 207, "ligand's_intrinsic_charge_e": -0.24}, {"ligand": "Me", "count": 1, "distances_Å": {"Al–C": 1.949}, "bond_order": 0.86, "relaxed_force_constant_N_per_m": 232, "ligand's_intrinsic_charge_e": -0.38}], "angles_degrees": {"C–Al–H": [120, 121], "H–Al–H": [119]}, "centre's_charge_e": {"intrinsic": 0.86, "Bader": 2.25}, "dipole_moment_D": 0.75, "highest_filled_level_eV": -8.09, "orbital_gap_eV": 6.76, "zero_point_energy_kJ_per_mol": 125.3, "entropy_at_298_K_J_per_mol_K": 272, "strongest_harmonic_infrared_bands_[cm⁻¹,km/mol]": [[464, 53], [709, 197], [749, 98], [797, 271], [1903, 422]], "atoms_Å": "Al 0.000 0.000 0.000; H -0.829 -0.392 -1.297; H -0.745 0.030 1.403; C 1.886 0.470 -0.143; H 2.400 -0.112 -0.913; H 1.979 1.522 -0.436; H 2.426 0.353 0.799"}}, {"species": "AlH2", "name": "aluminium dihydride", "formula": "H2Al", "spin": "doublet", "⟨S²⟩_in_ωB97M-V": 0.751, "starts_relaxed": {"by the learned potential": 8, "by DFT, until clearly higher": 3}, "in_PBE0-D3(BJ)": {"bonds_to_the_centre": [{"ligand": "H", "count": 2, "distances_Å": {"Al–H": 1.601}, "bond_order": 0.94, "relaxed_force_constant_N_per_m": 193, "ligand's_intrinsic_charge_e": -0.22}], "angles_degrees": {"H–Al–H": [118]}, "centre's_charge_e": {"intrinsic": 0.43, "Bader": 1.45}, "centre's_intrinsic_spin_population": 0.88, "dipole_moment_D": 0.42, "highest_filled_level_eV": -5.61, "orbital_gap_eV": 3.4, "zero_point_energy_kJ_per_mol": 26.5, "entropy_at_298_K_J_per_mol_K": 214, "strongest_harmonic_infrared_bands_[cm⁻¹,km/mol]": [[760, 200], [1815, 93], [1857, 324]], "atoms_Å": "Al 0.000 0.000 0.000; H -0.313 0.909 1.281; H 1.532 -0.259 -0.386"}}, {"species": "Me", "name": "methyl radical", "formula": "CH3", "smiles": "[CH3]", "spin": "doublet", "⟨S²⟩_in_ωB97M-V": 0.753}], "run_times": ["search over shapes, conformers and spins, with the learned potential OrbMol-v2, 3 runs (3 to 7 atoms): 13 to 16 s each on 4 vCPUs (AMD EPYC).", "PBE0-D3(BJ) relaxations and vibrations, in the DFT code, 3 runs (3 to 7 atoms): 14 to 26 s each on 4 vCPUs (AMD EPYC, Intel Xeon).", "single points in four functionals, with PBE0's charges and bond orders, in the DFT code, 3 runs (3 to 7 atoms): 10 to 22 s each on 4 vCPUs (AMD EPYC).", "CCSD(T) in a triple-zeta basis, and MP2 in a quadruple-zeta one, in the DFT code, 3 runs (3 to 7 atoms): 4 to 10 s each on 4 vCPUs (AMD EPYC).", "PBE0-D3(BJ) single points of the two unrelaxed fragments, in the DFT code (3 atoms): 3 s on 4 vCPUs (AMD EPYC)."]}